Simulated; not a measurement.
{"material": "amorphous Ta₇₅Ti₁₅Ba₁₀ oxide", "nominal_atomic_percent": {"Ba": 3.05, "O": 69.47, "Ta": 22.9, "Ti": 4.58}, "how_its_cells_were_made": "The learned potential PET-MAD-S 1.6 cooled 6 melts of about 99 atoms (starting temperature 3800 to 4400 K) at 83 to 97 K/ps, with its pressure corrected to DFT's, to 45% of their starting temperature, and then to 300 K in a few ps. VASP, in r²SCAN+rVV10 without spin, then relaxed each glass's atoms and volume at 0 K. Springs kept the hot anions from pairing. So fast a quench leaves more disorder than a real glass has, and the composition may really crystallise or unmix.", "cell": "Number 6 of 6. One cell's values scatter about the glass's.", "atoms_in_the_cell": {"Ba": 3, "O": 68, "Ta": 22, "Ti": 5}, "structure": {"method": "A learned potential's quench, last relaxed in r²SCAN+rVV10 by our DFT code.", "cubic_cell_side_angstrom": 11.119, "positions_angstrom": {"Ba": [[9.11, 4.66, 1.66], [6.38, 9.11, 9.25], [1.32, 9.22, 5.33]], "O": [[7.64, 3.33, 8.8], [4.98, 10.33, 0.43], [4.0, 1.75, 7.94], [6.67, 7.99, 6.36], [5.28, 2.98, 1.67], [2.71, 7.61, 1.19], [0.49, 0.17, 3.49], [1.99, 6.74, 9.9], [0.29, 10.14, 8.74], [0.67, 5.7, 3.1], [8.18, 4.96, 4.48], [5.03, 6.3, 9.07], [5.92, 6.57, 4.47], [3.07, 5.3, 3.86], [4.56, 8.6, 3.29], [3.33, 1.52, 0.75], [5.21, 0.56, 2.77], [8.97, 8.99, 8.66], [8.42, 7.79, 4.0], [5.1, 3.75, 8.73], [5.14, 7.85, 0.36], [9.86, 10.27, 1.53], [1.65, 2.45, 7.32], [3.14, 3.31, 10.07], [8.9, 0.14, 4.09], [0.82, 8.65, 2.82], [6.53, 2.38, 6.7], [10.83, 7.66, 9.52], [7.35, 6.57, 1.69], [2.66, 10.28, 1.74], [0.51, 3.52, 10.26], [2.26, 10.94, 7.17], [3.91, 7.18, 5.82], [8.48, 8.63, 0.04], [10.02, 7.28, 1.87], [10.21, 1.78, 8.27], [6.33, 10.15, 4.83], [0.34, 5.81, 0.45], [5.58, 1.86, 10.42], [3.78, 4.38, 6.53], [9.49, 0.21, 10.36], [0.6, 9.29, 0.06], [3.11, 2.8, 3.42], [3.92, 5.29, 0.38], [9.77, 2.15, 2.63], [7.51, 0.81, 1.54], [5.54, 3.93, 4.5], [0.48, 2.98, 4.39], [9.26, 6.92, 6.56], [1.53, 7.96, 7.45], [1.78, 4.9, 8.31], [6.91, 5.02, 6.73], [9.07, 2.56, 11.12], [1.37, 3.48, 1.59], [1.58, 1.12, 9.61], [6.91, 1.98, 4.02], [7.66, 6.61, 8.98], [4.33, 1.3, 5.24], [11.03, 0.54, 6.06], [7.48, 0.74, 8.94], [3.96, 9.67, 5.84], [6.5, 4.63, 10.71], [3.37, 8.73, 9.63], [0.45, 0.99, 0.91], [10.0, 5.4, 8.86], [5.48, 11.05, 7.75], [9.07, 2.54, 5.43], [7.1, 9.52, 2.38]], "Ta": [[3.87, 6.88, 10.44], [0.52, 5.32, 9.72], [5.26, 8.5, 5.14], [0.75, 10.29, 1.87], [4.85, 2.24, 3.71], [8.28, 8.04, 1.94], [7.41, 3.38, 5.34], [10.39, 1.4, 4.5], [4.92, 3.72, 11.08], [9.33, 1.05, 1.17], [1.61, 4.0, 3.31], [7.81, 6.69, 5.33], [6.65, 5.03, 8.7], [5.95, 1.78, 8.39], [9.94, 9.49, 10.3], [1.53, 8.57, 9.1], [4.37, 5.5, 5.12], [4.02, 8.94, 1.55], [7.14, 11.08, 3.45], [1.67, 2.2, 0.01], [0.73, 0.83, 7.89], [3.02, 3.52, 8.05]], "Ti": [[3.99, 0.22, 6.7], [8.82, 1.91, 9.36], [5.05, 0.92, 0.87], [0.72, 6.99, 1.83], [9.32, 7.16, 8.36]]}}, "density": {"method": "The volume that VASP's r²SCAN+rVV10 gave after the learned potential's quench.", "known_error": "It was 4% from the measured density (root mean square) in 45 oxide glasses and dense films.", "g_per_cm3": 6.91}, "thermal_conductivity": {"method": "Calculated by the harmonic theory of Allen and Feldman, in r²SCAN+rVV10 without spin, by our plane-wave PAW DFT code. That relaxed the cell's atoms again at its volume, to 0.003 eV/Å, and found its force constants by perturbation theory, at 500 eV and Γ. They were interpolated to 4×4×4 wavevectors, with the long-ranged forces of the Born charges. A mode's diffusivity sums its couplings to the others by the heat flux, and we gave that sum's delta function a Gaussian's standard deviation of 1.1 meV, which is four spacings of the lower half of the modes. The modes have Bose–Einstein statistics, and the structure is frozen at every temperature. Anharmonicity, the long free paths of sound waves, any electrons' heat and a film's interfaces are left out.", "known_error": "It usually reads low, and it failed its check on films. For about 55 bulk oxide glasses at room temperature, it gave a median 0.8 of the measured value, and 0.65 to 1.1 for eight in ten. About a quarter of those were measured as diffusivities, which we multiplied by our own heat capacities. For 19 oxide and nitride films the median was 0.8 too, but that range was 0.5 to 1.6, and it predicted the changes between one laboratory's films no better than assuming none. In–Zn and In–Ga–Zn oxides read 0.45 to 0.75, and no oxide of Hf or Zr could be checked. Other temperatures are nearly unchecked, and the cold values can be much lower still, as Si₃N₄'s was at 100 K.", "at_300_k_w_per_m_k": 0.657, "along_x_y_and_z_at_300_k_w_per_m_k": [0.621, 0.73, 0.621], "by_temperature_w_per_m_k": {"100 K": 0.338, "150 K": 0.458, "200 K": 0.546, "250 K": 0.61, "300 K": 0.657, "400 K": 0.719, "500 K": 0.754, "600 K": 0.777}}, "dielectric_response": {"method": "Perturbation theory in r²SCAN+rVV10 by our DFT code, on a shifted 2×2×2 mesh, with the ions' part from the harmonic modes at Γ. One soft mode can dominate that part in a cell.", "known_error": "These weren't themselves checked against measurements. In 356 oxide cells both constants were a median 2% above those of a method in VASP, whose static constant erred by about 25% against measured oxides. That one was 1.6 to 1.8 times too high for five of nine films with much La or Zr, and only 0.4 to 0.6 of the four highest measured constants, those of Nb₂O₅, SrTa₂O₆, LaLuO₃ and a bismuth borate.", "electronic_dielectric_constant": 4.33, "static_dielectric_constant": 23.4, "mean_born_charges_e": {"Ba": 2.92, "O": -2.54, "Ta": 6.29, "Ti": 5.16}}, "run_times": ["r²SCAN+rVV10 relaxation, perturbation theory with a field and Allen–Feldman sums in our DFT code (98 atoms): 599 s on 16 vCPUs (AMD EPYC)."]}